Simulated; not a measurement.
{"material": "amorphous Al₈₉Nb₁₁ oxide", "nominal_atomic_percent": {"Al": 34.1, "Nb": 4.21, "O": 61.69}, "how_its_cells_were_made": "The learned potential PET-MAD-S 1.6 cooled 6 melts of about 99 atoms (starting temperature 3100 to 3500 K) at 68 to 76 K/ps, with its pressure corrected to DFT's, to 45% of their starting temperature, and then to 300 K in a few ps. VASP, in r²SCAN+rVV10 without spin, then relaxed each glass's atoms and volume at 0 K. Springs kept the hot anions from pairing. So fast a quench leaves more disorder than a real glass has, and the composition may really crystallise or unmix.", "cell": "Number 2 of 6. One cell's values scatter about the glass's.", "atoms_in_the_cell": {"Al": 34, "Nb": 4, "O": 61}, "structure": {"method": "A learned potential's quench, last relaxed in r²SCAN+rVV10 by our DFT code.", "cubic_cell_side_angstrom": 10.192, "positions_angstrom": {"Al": [[4.74, 7.49, 2.56], [1.95, 1.87, 1.53], [6.08, 3.93, 1.22], [3.78, 6.67, 6.83], [5.69, 9.18, 0.29], [8.11, 9.91, 4.82], [8.45, 5.61, 9.82], [9.77, 0.67, 2.43], [1.12, 6.78, 0.58], [2.11, 2.18, 8.53], [3.89, 7.55, 9.44], [9.69, 3.63, 8.02], [8.55, 10.14, 0.02], [6.69, 7.39, 5.25], [2.65, 3.93, 6.04], [7.06, 4.8, 6.85], [4.12, 2.62, 3.55], [8.66, 3.06, 0.96], [7.14, 7.74, 8.33], [9.68, 6.19, 6.16], [2.05, 6.32, 4.32], [3.1, 9.85, 6.95], [5.16, 5.14, 4.38], [10.19, 8.07, 8.64], [6.05, 10.1, 6.51], [9.63, 8.03, 2.68], [2.11, 9.07, 2.92], [0.44, 8.95, 5.41], [1.56, 1.26, 4.58], [4.33, 4.32, 8.7], [4.74, 0.0, 4.09], [2.25, 9.73, 9.86], [9.96, 0.64, 7.6], [7.17, 6.7, 2.05]], "Nb": [[3.3, 4.97, 1.74], [7.27, 2.5, 4.2], [6.92, 2.15, 8.49], [0.22, 3.99, 3.7]], "O": [[8.47, 8.63, 9.06], [0.73, 10.01, 3.7], [6.4, 9.14, 4.5], [8.08, 3.34, 7.32], [5.13, 4.26, 2.72], [7.1, 1.11, 5.69], [0.79, 2.07, 2.93], [7.92, 6.15, 5.85], [3.06, 3.45, 7.73], [1.94, 7.88, 9.64], [0.12, 7.74, 6.85], [7.54, 6.0, 8.33], [3.92, 8.97, 3.06], [0.51, 9.8, 8.9], [6.52, 4.03, 5.13], [9.27, 9.35, 1.57], [7.38, 3.13, 2.37], [9.29, 1.45, 0.89], [8.97, 3.3, 4.65], [3.18, 1.1, 3.93], [0.26, 5.79, 4.6], [9.37, 10.13, 6.1], [0.54, 2.23, 7.72], [6.17, 8.12, 1.67], [1.63, 0.12, 6.07], [1.9, 0.07, 1.4], [1.17, 7.66, 2.15], [8.43, 0.93, 3.57], [3.94, 9.22, 0.09], [3.77, 6.26, 3.51], [4.02, 6.7, 1.05], [4.44, 10.12, 5.85], [2.6, 5.71, 5.94], [7.06, 5.41, 0.83], [5.71, 0.88, 7.95], [9.17, 4.0, 9.69], [9.69, 4.08, 2.05], [0.09, 5.0, 7.24], [6.92, 2.88, 0.02], [5.27, 6.33, 5.89], [3.93, 5.99, 8.45], [1.85, 8.05, 4.58], [2.85, 0.59, 8.43], [5.8, 3.84, 7.86], [1.94, 4.87, 3.17], [9.09, 8.4, 4.35], [6.82, 8.49, 6.78], [3.21, 2.92, 2.08], [3.46, 8.24, 7.5], [5.56, 1.56, 3.58], [5.7, 7.9, 9.23], [1.44, 2.96, 5.19], [8.51, 1.09, 8.55], [6.83, 0.25, 0.17], [4.0, 3.76, 4.91], [1.76, 2.41, 10.15], [8.85, 6.66, 2.12], [1.92, 5.22, 0.56], [6.25, 6.54, 3.59], [4.55, 4.12, 0.24], [9.89, 6.67, 9.76]]}}, "density": {"method": "The volume that VASP's r²SCAN+rVV10 gave after the learned potential's quench.", "known_error": "It was 4% from the measured density (root mean square) in 45 oxide glasses and dense films.", "g_per_cm3": 3.55}, "thermal_conductivity": {"method": "Calculated by the harmonic theory of Allen and Feldman, in r²SCAN+rVV10 without spin, by our plane-wave PAW DFT code. That relaxed the cell's atoms again at its volume, to 0.003 eV/Å, and found its force constants by perturbation theory, at 500 eV and Γ. They were interpolated to 4×4×4 wavevectors, with the long-ranged forces of the Born charges. A mode's diffusivity sums its couplings to the others by the heat flux, and we gave that sum's delta function a Gaussian's standard deviation of 1.5 meV, which is four spacings of the lower half of the modes. The modes have Bose–Einstein statistics, and the structure is frozen at every temperature. Anharmonicity, the long free paths of sound waves, any electrons' heat and a film's interfaces are left out.", "known_error": "It usually reads low, and it failed its check on films. For about 55 bulk oxide glasses at room temperature, it gave a median 0.8 of the measured value, and 0.65 to 1.1 for eight in ten. About a quarter of those were measured as diffusivities, which we multiplied by our own heat capacities. For 19 oxide and nitride films the median was 0.8 too, but that range was 0.5 to 1.6, and it predicted the changes between one laboratory's films no better than assuming none. In–Zn and In–Ga–Zn oxides read 0.45 to 0.75, and no oxide of Hf or Zr could be checked. Other temperatures are nearly unchecked, and the cold values can be much lower still, as Si₃N₄'s was at 100 K.", "cautions": ["Some of these results are doubtful; see the notes after them."], "at_300_k_w_per_m_k": 1.42, "along_x_y_and_z_at_300_k_w_per_m_k": [1.44, 1.44, 1.39], "by_temperature_w_per_m_k": {"100 K": 0.545, "150 K": 0.863, "200 K": 1.11, "250 K": 1.29, "300 K": 1.42, "400 K": 1.6, "500 K": 1.69, "600 K": 1.75}, "notes_on_the_results": {"cautions": ["In this cell, halving or doubling the Gaussian changes the value at 100 K by 11%."]}}, "dielectric_response": {"method": "Perturbation theory in r²SCAN+rVV10 by our DFT code, on a shifted 2×2×2 mesh, with the ions' part from the harmonic modes at Γ. One soft mode can dominate that part in a cell.", "known_error": "These weren't themselves checked against measurements. In 356 oxide cells both constants were a median 2% above those of a method in VASP, whose static constant erred by about 25% against measured oxides. That one was 1.6 to 1.8 times too high for five of nine films with much La or Zr, and only 0.4 to 0.6 of the four highest measured constants, those of Nb₂O₅, SrTa₂O₆, LaLuO₃ and a bismuth borate.", "electronic_dielectric_constant": 3.18, "static_dielectric_constant": 10.5, "mean_born_charges_e": {"Al": 2.88, "Nb": 5.38, "O": -1.96}}, "run_times": ["r²SCAN+rVV10 relaxation, perturbation theory with a field and Allen–Feldman sums in our DFT code (99 atoms): 366 s on 16 vCPUs (AMD EPYC)."]}